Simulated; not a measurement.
{"step": "CH3CO* → CH3C* + O*", "face": "Rh(111)", "about": "Part of a network of reactions for the thermal atomic layer deposition of Rh on itself. The slab was cut from the crystal at rev-vdW-DF2's lattice (a = 3.811 Å), and is 6.6 Å thick, with its lowest 50% of atoms held. In rev-vdW-DF2's tests of this slab with Cl, CO and an adatom, a finer k-mesh than the energies' moved an energy of adsorption by up to 0.01 eV (0.6%), a wider cell (where the site was the same) by 0.04 eV (2.1%), and more held layers by 0.06 eV (3.0%), where the percentages are of those energies' mean size. The clean slab has no moment in rev-vdW-DF2, but r²SCAN+rVV10 has a magnetic state that is 3 meV an atom lower, which isn't used.", "method": "Plane-wave PAW DFT in our DFT code. rev-vdW-DF2 made the structures and vibrations, from starts that learned potentials proposed, and r²SCAN+rVV10, optB88-vdW and RPBE are single points on those structures. optB88-vdW is close kin to rev-vdW-DF2, so their agreement shows little, and RPBE has no dispersion, so it binds large fragments too weakly. A star marks what is adsorbed. Each fragment is alone in its cell on a clean face, where a film that grows is crowded and rough. Energies are electronic, with no zero-point energy unless they say so. The slab is Rh64, with its lowest 32 atoms held, in a cell of 1.01 nm² by 22.5 Å, with a dipole correction. Its k-mesh is 2×2 shifted for structures and 3×3 shifted for energies, which are extrapolated from a Gaussian smearing of 0.2 eV. Each energy had a search for lower electronic states. rev-vdW-DF2's also tested for a magnet, and the other methods have spin only where it found one. Wavenumbers are with the slab held still, so by the reduced mass the stretch of a bond to one of its atoms is too low, by up to about half where that atom is much the lighter. Reactants and products are each at their lowest found, and apart, from runs that aren't among those timed here. Atoms count as bonded within 1.22 times the sum of their covalent radii plus 0.1 Å, and hollows of different stacking aren't told apart.", "search": "The learned potential PET-MAD began 18 scans and 40 guesses with the bonds half made, and refined the lowest, which it also tried at 24 other places. Another learned potential climbed from 32 copies of the lowest tops. DFT tried 4 of the lowest paths, and a lower one may exist. Moves between sites and conformers are taken to be faster than the step. One calculator jumped between all these structures, which is the likely cause of any warning on its trajectory's energy.", "known_errors": ["Against 15 barriers of small molecules on Ru, Rh, Ir and NiAl, derived from measurements (three are those of functionals that match molecular beams, one of them RPBE), the mean absolute error was 0.41 eV (46% of the mean size) in rev-vdW-DF2, 0.50 (55%) in r²SCAN+rVV10, 0.35 (39%) in optB88-vdW and 0.16 (18%) in RPBE. On average rev-vdW-DF2 put the 7 from the gas 0.56 eV (77%) too low, the 5 splittings on the surface 0.29 eV (31%) too low and the 3 recombinations 0.28 eV (22%) too high. In rev-vdW-DF2, 29 differences between them of over 0.2 eV (0.87 on average) were 58% off, and 86% had the right sign. So rev-vdW-DF2 missed our pass mark (0.2 eV and 25%, with differences under 50% off and 85% right in sign). RPBE met it. Trends between faces are barely tested. No measured case had a halogen, a precursor or a large ligand, or was on Mo or a silicide.", "A random 162 steps were searched again on PET-MAD alone, about three times as hard and from another seed. In rev-vdW-DF2 its top was over 0.1 eV lower (about 14% of a typical barrier) in 24, and that much higher in 11. Only 10 of the lower ones were converged saddles that lead to the products, and those were at most 0.5 eV lower.", "As a test of the program alone, VASP made r²SCAN+rVV10 single points on the same structures for 1099 steps of smaller fragments without spin. Its barriers differed from our DFT code's by a mean 0.004 eV (0.6% of their mean size), and by at most 0.03."], "outcome": "The top is a saddle that was converged on DFT's forces, with a negative curvature along its mode. DFT relaxations from its two sides gave the structures before and after it. Those could stop at 0.05 eV/Å, so either may be a shelf and no true minimum.", "top_above_the_reactants_eV": {"rev-vdW-DF2": 1.3, "r²SCAN+rVV10": 1.33, "optB88-vdW": 1.36, "RPBE": 1.49, "range": "0.19 eV, 14% of their mean size (0.06 eV without RPBE)"}, "reaction_energy_eV": {"rev-vdW-DF2": -0.38, "r²SCAN+rVV10": -0.46, "optB88-vdW": -0.31, "RPBE": -0.18, "range": "0.28 eV, 84% of their mean size (0.15 eV without RPBE)", "signs": "agree"}, "rates": {"about": "By transition-state theory, at kT/h over the highest in free energy of the top and the two sides, with no tunnelling, diffusion or count of equivalent paths. Where two fragments meet, a constant is per site, and is to be multiplied by both coverages. The adsorbate's atoms vibrate harmonically on a rigid slab, with imaginary modes and those under 50 cm⁻¹ raised to that, which understates the entropy of what is loosely bound.", "°C": [200, 300, 400], "forward": {"rev-vdW-DF2_zero_point_change_to_the_top_eV": -0.07, "rev-vdW-DF2_prefactor_over_the_top_at_300_°C_per_s": "1.5e+12", "log10_rate_constant_per_s": {"rev-vdW-DF2": [-1.0, 1.3, 3.0], "r²SCAN+rVV10": [-1.3, 1.1, 2.8], "optB88-vdW": [-1.6, 0.8, 2.6], "RPBE": [-3.0, -0.3, 1.6], "range": [2.0, 1.6, 1.4], "range_without_RPBE": [0.6, 0.5, 0.4]}}, "backward": {"rev-vdW-DF2_zero_point_change_to_the_top_eV": -0.02, "rev-vdW-DF2_prefactor_over_the_top_at_300_°C_per_s": "9.0e+12", "log10_rate_constant_per_s": {"rev-vdW-DF2": [-4.8, -1.6, 0.6], "r²SCAN+rVV10": [-5.9, -2.6, -0.3], "optB88-vdW": [-4.6, -1.5, 0.7], "RPBE": [-4.7, -1.5, 0.6], "range": [1.3, 1.1, 1.0], "range_without_RPBE": [1.3, 1.1, 1.0]}}}, "in_rev-vdW-DF2": {"apart": {"CH3CO*": "C to 1 Rh; O to 1 Rh", "CH3C*": "C to 3 Rh", "O*": "O to 3 Rh"}, "along_the_path": {"before": {"eV_against_the_top_on_the_structures_mesh": -1.16, "parting_C5–O6_Å": 1.29, "bonded": "C to 2 Rh; O to 1 Rh"}, "top": {"eV_against_the_top_on_the_structures_mesh": 0.0, "parting_C5–O6_Å": 1.87, "bonded": "C to 2 Rh; O to 2 Rh"}, "after": {"eV_against_the_top_on_the_structures_mesh": -1.5, "parting_C5–O6_Å": 2.91, "bonded": "C to 3 Rh; O to 3 Rh"}}, "at_the_top": {"bonds_to_the_slab_Å": {"C5–Rh(s)": [1.91, 1.99], "O6–Rh(s)": [1.98, 2.08]}, "own_bonds_Å": {"C1–H2": 1.1, "C1–H3": 1.1, "C1–H4": 1.1, "C1–C5": 1.48}, "bader_charge_e": -0.66, "bader_charges_e": {"C1": 0.05, "H2": 0.04, "H3": 0.05, "H4": 0.05, "C5": -0.12, "O6": -0.73}, "work_function_eV": {"clean": 5.43, "with_it": 5.0}, "d_band_centre_of_the_bonded_atoms_when_clean_eV": -1.77, "largest_move_of_a_slab_atom_Å": 0.14, "wavenumbers_cm-1": "524i 94 150 154 255 320 414 446 508 943 964 1126 1325 1386 1394 2927 2994 3007", "structure_Å": "C1 0.00 0.00 2.93; H2 -0.40 -1.02 3.05; H3 1.01 0.05 3.36; H4 -0.65 0.70 3.48; C5 0.01 0.34 1.49; O6 0.99 1.94 1.50; Rh(s) 1.43 0.46 0.11; Rh(s) -1.32 0.53 0.13; Rh(s) 0.03 2.90 0.06"}}, "run_times": ["a search for a fragment's poses with the learned potential PET-MAD (70 atoms): 199 s on 16 vCPUs (AMD EPYC).", "a search for a step's saddles with the learned potential PET-MAD (70 atoms): 277 s on 16 vCPUs (AMD EPYC).", "rev-vdW-DF2 search for a saddle and its ends in our DFT code, with the learned potential PET-MAD choosing the steps, 2 runs (70 atoms): 418 to 523 s each on 16 vCPUs (AMD EPYC).", "rev-vdW-DF2 relaxation of a slab in our DFT code (64 atoms): 27 s on 16 vCPUs (AMD EPYC).", "rev-vdW-DF2 single point on a slab in our DFT code, with a search for lower electronic states, 3 runs (64 to 70 atoms): 21 to 254 s each on 16 vCPUs (AMD EPYC).", "r²SCAN+rVV10 single point on a slab in our DFT code, with a search for lower electronic states, 2 runs (64 to 70 atoms): 103 to 131 s each on 16 vCPUs (AMD EPYC).", "optB88-vdW single point on a slab in our DFT code, with a search for lower electronic states, 2 runs (64 to 70 atoms): 43 to 48 s each on 16 vCPUs (AMD EPYC).", "RPBE single point on a slab in our DFT code, with a search for lower electronic states, 2 runs (64 to 70 atoms): 26 to 38 s each on 16 vCPUs (AMD EPYC).", "searches for saddles and their ends with a learned potential, and not DFT (70 atoms): 16 s on one shared H100.", "rev-vdW-DF2 force constants of an adsorbate by finite differences in our DFT code (70 atoms): 408 s on 16 vCPUs (AMD EPYC)."]}